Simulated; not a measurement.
{"formula": "La4IrTeSe2", "space_group": "P2/m", "property": "Mössbauer parameters", "of": {"nucleus": "193Ir"}, "method": {"name": "r²SCAN+rVV10", "program": "dft", "known_error": "These runs use's own PAW data, which differ from the ground state's."}, "notes": ["Spin–orbit coupling is left out, which can move the gradients at and beside Ir and Te. In our tests it moved some heavy elements' by next to nothing, and Bi's in Bi₂Se₃ by over half."], "structure": {"cell": {"a": 7.63, "b": 4.264, "c": 7.756, "beta": 109.77}, "sites": [["La", "2m", 0.2629, 0, 0.7618], ["La", "2n", 0.2194, 0.5, 0.2112], ["Ir", "1a", 0, 0, 0], ["Te", "1f", 0, 0.5, 0.5], ["Se", "1e", 0.5, 0.5, 0], ["Se", "1g", 0.5, 0, 0.5]], "relaxed_in": "r²SCAN+rVV10", "starting_structure": "a calculated one from the Alexandria database"}, "values": {"sites": {"Ir": {"isomer_shift_mm_per_s": 3.43, "quadrupole_splitting_mm_per_s": -8.48, "Vzz_1e21_V_per_m2": -54.5, "asymmetry": 0.22, "Vzz_axis": "towards a neighbouring La"}}}, "ground_state": {"method": "r²SCAN+rVV10", "program": "dft", "energy_above_hull_meV_per_atom": 53, "magnetic_order": "none"}, "notes_on_the_results": {"notes": ["The parameters are for atoms at rest. Velocities are for the γ ray of 73 keV. The splitting has the sign of eQVzz, for the ground level's tabulated quadrupole moment Q of +751 mb (Stone, IAEA, INDC(NDS)-0833, 2021).", "By Löwdin's projections in the DFT code, Ir's d orbitals hold 8.11 electrons, and dxy + dx²−y² − (dxz + dyz)/2 − dz² is +0.02, with z along the axis of Vzz. These counts move charge from anions to cations, so they compare only between sites with like neighbours, and to about 0.03 electron. A positive imbalance makes Vzz more positive, but uneven p orbitals, which aren't counted, often outweigh it.", "The isomer shift is against Ir metal, from the density at the nucleus by a straight line that is fitted to the measured shifts of 7 sites. So few sites make the known error itself unsure, and five of them are complex ions, which we calculated in salts of our own choice."]}, "run_times": {"this_property": ["r²SCAN+rVV10 single point with electric field gradients (8 atoms, 1,760 k-points): 3.5 min on 16 vCPUs (Intel Xeon).", "r²SCAN+rVV10 single point with electric field gradients on a coarser k-mesh as a check (8 atoms, 768 k-points): 2.4 min on 4 vCPUs (Intel Xeon).", "r²SCAN+rVV10 single point (8 atoms, 384 k-points): 21 s on 16 vCPUs (AMD EPYC).", "Together these used 72 vCPU-minutes."]}}